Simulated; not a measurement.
{"reaction": "TeH(CF3) → Te + CHF3", "what": "Reductive elimination of H–CF3 from hydrido(trifluoromethyl)tellurium, in the gas", "ligands": {"CF3": "trifluoromethyl"}, "about": "Each species is calculated as one uncharged molecule in vacuum, in its lowest form found, whatever its form in a real solid, liquid or vapour. Molecules are chosen to fill series, and some have never been made.", "series": ["Reductive elimination of H–CF3 from MH(CF3), in the gas", "Reductive elimination of H–X from TeHX, in the gas"], "method": {"program": "The DFT code, in Gaussian basis sets, with all electrons and scalar relativity (X2C).", "structures": "Shapes, conformers and spins were searched with the learned potential OrbMol-v2. The lowest few of each spin were then relaxed in PBE0-D3(BJ), which also gave the harmonic vibrations. That used x2c-TZVPPall on C and H, and the energies' basis on other atoms.", "energies": "Single points on those structures, each with a search for lower electronic states, in x2c-TZVPPall (quadruple zeta from K on) with added diffuse functions, and with no counterpoise correction. Open shells are unrestricted, and so is a singlet where that lowers it. Each species has the spin that is lowest in ωB97M-V, which is the main method. ωB97M(2) is a double hybrid.", "CCSD(T)": "On restricted Hartree–Fock orbitals, in x2c-TZVPPall, plus MP2's change on going to x2c-QZVPPall with added diffuse functions. Hf to Hg instead have cc-pwCVTZ-PP and cc-pwCVQZ-PP, with core potentials. The valence is correlated, with any shells just under it, and the rest is frozen. It isn't extrapolated to a complete basis.", "thermal_terms": "An ideal gas at 1 bar, of rigid rotors with PBE0-D3(BJ)'s unscaled harmonic vibrations. The entropy of modes under about 100 cm⁻¹ is damped by Grimme's formula. Only one conformer counts, so entropies and free energies of floppy molecules are rough. All the methods share these terms, and the spin–orbit shift.", "charges_and_bond_orders": "Intrinsic charges and spin populations come from the DFT code's own form of intrinsic atomic orbitals, and bond orders are Wiberg–Mayer indices in similar orbitals.", "spin_orbit_coupling": "Only degenerate radicals' first-order lowering is counted, from their PBE0 orbitals, or for a free atom from the DFT code's built-in PBE atom."}, "check_against_measurements": "This reaction counts as unchecked, as the check had too few cases like it. On 16 measured enthalpies of reductive elimination (of H2, CH4, SiH4 or a halogen, mostly from groups 13 and 14), ωB97M-V is off by a mean of 11 kJ/mol (3.7%), and passes the marks that were set beforehand.", "check_of_the_search": "Of 139 random reactions that were searched again, with 2.5 times the effort and other random starts, 0 of 263 species and 2 of 32 saddles came out over 4 kJ/mol lower. The largest fall in a barrier was 41 kJ/mol (13%). The reaction enthalpies moved by a mean of 0.1 kJ/mol (0.04%). That leaves out 1 whose repeat hadn't ended.", "doubts": ["Te has a degenerate ground state, whose spin–orbit lowering (about 27 kJ/mol to first order) is treated only roughly, and may be missed in part or wholly. Every method shares that error."], "products_less_reactants": {"enthalpy_at_298_K_kJ_per_mol": {"ωB97M-V": 42.2, "PBE0-D3(BJ)": 51.0, "r²SCAN-D4": 53.8, "ωB97M(2)": 47.2, "CCSD(T)": 40.3}, "agreement": "The 5 values agree on its sign. They span 13 kJ/mol, or 32% of ωB97M-V's.", "its_parts_kJ_per_mol": {"ωB97M-V electronic energy": 55.3, "spin–orbit shift": -26.6, "PBE0-D3(BJ) zero-point energy": 13.1, "heating to 298 K": 0.3}, "PBE0-D3(BJ)_entropy_at_298_K_J_per_mol_K": 109, "ωB97M-V_Gibbs_energy_at_1_bar_kJ_per_mol": {"298 K": 10, "500 K": -12, "700 K": -33}, "D3(BJ)_dispersion's_part_of_PBE0's_value_kJ_per_mol": 6.1}, "barrier": {"path": "One step, in the reactant's spin, in which a hydrogen moves from the centre to the ligand, which leaves. No other mechanism was searched, and one may be faster. No saddle in the product's spin was searched, nor the crossing to it, so the real rate may be higher or lower by powers of ten.", "search": "It's the lowest found in 16 tries with the learned potential OrbMol-v2, refined in PBE0-D3(BJ). It was followed downhill to both sides in PBE0-D3(BJ) too.", "check_against_measurements": "This reaction counts as unchecked, as the check had too few cases like it. A check on 9 measured activation energies (of β-hydride elimination from alkyls of B, Al and Ga, and of the decay of SiH4, Si2H6 and GeH4) missed its marks, as only 5 gave a saddle in PBE0. With ωB97M-V added for such saddles, 9 of the same cases give one, and ωB97M-V is off by a mean of 10 kJ/mol (6.3%), and most on Si2H6, whose saddle lies under its products. Its changes between like molecules are 83% off, and too few are clear for a verdict.", "notes": ["The saddle is a singlet, and leads to products of that spin or to their complex. Reaching the triplet product needs a change of spin, and a saddle in that spin may lie lower."], "from_the_separate_reactants_to_the_saddle_without_tunnelling": {"enthalpy_at_298_K_kJ_per_mol": {"ωB97M-V": 204.6, "PBE0-D3(BJ)": 201.2, "r²SCAN-D4": 199.0, "ωB97M(2)": 205.2, "CCSD(T)": 203.7}, "agreement": "The 5 values agree on its sign. They span 6 kJ/mol, or 3% of ωB97M-V's.", "its_parts_kJ_per_mol": {"ωB97M-V electronic energy": 217.0, "spin–orbit shift": -8.1, "PBE0-D3(BJ) zero-point energy": -3.7, "heating to 298 K": -0.6}, "PBE0-D3(BJ)_entropy_at_298_K_J_per_mol_K": -1, "ωB97M-V_Gibbs_energy_at_1_bar_kJ_per_mol": {"298 K": 205, "500 K": 206, "700 K": 208}, "D3(BJ)_dispersion's_part_of_PBE0's_value_kJ_per_mol": 0.1}, "saddle_in_PBE0-D3(BJ)": {"imaginary_wavenumber_cm⁻¹": 839, "breaking": [{"bond": "Te–H", "length_Å": 1.736, "order": 0.52}, {"bond": "Te–C", "length_Å": 2.567, "order": 0.52}], "forming": [{"bond": "C–H", "length_Å": 1.383, "order": 0.41}], "moving_hydrogen's_intrinsic_charge_e": 0.11, "centre's_intrinsic_charge_e": -0.12, "atoms_Å": "Te 0.000 0.000 0.000; H -0.700 -0.262 1.567; F -0.710 1.954 2.280; C -0.288 0.724 2.445; F 0.954 0.695 2.861; F -1.054 0.141 3.370"}}, "rates": {"method": "Transition-state theory for this one path, with no tunnelling or recrossing. It's capped where the step or its reverse would outrun the collisions of hard spheres 5 Å across. No saddle in the product's spin was searched, nor the crossing to it, so the real rate may be higher or lower by powers of ten. It's the forward rate alone, in the high-pressure limit, so a small molecule at a reactor's pressure can be far slower, and a surface far faster. The rates aren't checked against measurements, and an error of 10 kJ/mol changes one 8-fold at 300 °C. The methods share their entropies, whose error can be tenfold too, and isn't in the spread.", "200 °C": {"log10_of_the_rate_per_s": {"ωB97M-V": -9.7, "PBE0-D3(BJ)": -9.3, "r²SCAN-D4": -9.1, "ωB97M(2)": -9.8, "CCSD(T)": -9.6}, "spread_across_methods_in_powers_of_ten": 0.7, "in_ωB97M-V": {"set_by": "the saddle", "ΔH_kJ_per_mol": 203, "log10_of_the_prefactor_of_exp(−ΔH/RT)_per_s": 12.7}}, "300 °C": {"log10_of_the_rate_per_s": {"ωB97M-V": -5.7, "PBE0-D3(BJ)": -5.4, "r²SCAN-D4": -5.2, "ωB97M(2)": -5.8, "CCSD(T)": -5.7}, "spread_across_methods_in_powers_of_ten": 0.6, "in_ωB97M-V": {"set_by": "the saddle", "ΔH_kJ_per_mol": 203, "log10_of_the_prefactor_of_exp(−ΔH/RT)_per_s": 12.7}}, "400 °C": {"log10_of_the_rate_per_s": {"ωB97M-V": -2.9, "PBE0-D3(BJ)": -2.7, "r²SCAN-D4": -2.5, "ωB97M(2)": -3.0, "CCSD(T)": -2.9}, "spread_across_methods_in_powers_of_ten": 0.5, "in_ωB97M-V": {"set_by": "the saddle", "ΔH_kJ_per_mol": 202, "log10_of_the_prefactor_of_exp(−ΔH/RT)_per_s": 12.7}}}, "species": [{"species": "TeH(CF3)", "name": "hydrido(trifluoromethyl)tellurium", "formula": "CHF3Te", "spin": "singlet", "starts_relaxed": {"by the learned potential": 24, "by DFT, until clearly higher": 4}, "in_PBE0-D3(BJ)": {"bonds_to_the_centre": [{"ligand": "H", "count": 1, "distances_Å": {"Te–H": 1.657}, "bond_order": 0.98, "relaxed_force_constant_N_per_m": 276, "ligand's_intrinsic_charge_e": 0.0}, {"ligand": "CF3", "count": 1, "distances_Å": {"Te–C": 2.173}, "bond_order": 0.92, "relaxed_force_constant_N_per_m": 206, "ligand's_intrinsic_charge_e": -0.17}], "angles_degrees": {"C–Te–H": [90]}, "centre's_charge_e": {"intrinsic": 0.17, "Bader": 0.52}, "dipole_moment_D": 1.58, "highest_filled_level_eV": -7.04, "orbital_gap_eV": 5.39, "zero_point_energy_kJ_per_mol": 53.5, "entropy_at_298_K_J_per_mol_K": 333, "strongest_harmonic_infrared_bands_[cm⁻¹,km/mol]": [[652, 14], [744, 21], [1112, 482], [1172, 426], [2166, 25]], "atoms_Å": "Te 0.000 0.000 0.000; H -1.651 -0.139 -0.008; F -0.770 2.078 1.953; C -0.073 0.942 1.957; F 1.176 1.228 2.334; F -0.611 0.152 2.885"}}, {"species": "Te", "name": "tellurium atom", "formula": "Te", "spin": "triplet", "⟨S²⟩_in_ωB97M-V": 2.003, "spins_tried": ["singlet", "triplet"], "electronic_energies_of_other_low_spins_over_this_one_kJ_per_mol": {"broken-symmetry singlet (a mixture of spins, with ⟨S²⟩ = 1.01 in ωB97M-V)": {"ωB97M-V": 29.7, "PBE0-D3(BJ)": 32.4, "r²SCAN-D4": 31.2, "ωB97M(2)": 35.5}}, "in_PBE0-D3(BJ)": {"centre's_intrinsic_spin_population": 2.0, "dipole_moment_D": 0.0, "highest_filled_level_eV": -6.29, "orbital_gap_eV": 2.26, "zero_point_energy_kJ_per_mol": 0.0, "entropy_at_298_K_J_per_mol_K": 183, "atoms_Å": "Te 0.000 0.000 0.000"}}, {"species": "CHF3", "name": "trifluoromethane", "formula": "CHF3", "smiles": "FC(F)F", "spin": "singlet"}], "run_times": ["search over shapes, conformers and spins, with the learned potential OrbMol-v2, 2 runs (5 to 6 atoms): 18 to 23 s each on 4 vCPUs (AMD EPYC).", "PBE0-D3(BJ) relaxations and vibrations, in the DFT code, 3 runs (1 to 6 atoms): 31 to 225 s each on 4 vCPUs (AMD EPYC).", "single points in four functionals, with PBE0's charges and bond orders, in the DFT code, 5 runs (1 to 6 atoms): 12 to 132 s each on 4 vCPUs (AMD EPYC).", "PBE0 single points without and with spin–orbit coupling, in the DFT code, 4 runs (1 to 6 atoms): 7 to 20 s each on 4 vCPUs (AMD EPYC).", "CCSD(T) in a triple-zeta basis, and MP2 in a quadruple-zeta one, in the DFT code, 2 runs (6 atoms): 31 to 55 s each on 8 vCPUs (AMD EPYC).", "CCSD(T) in a triple-zeta basis, and MP2 in a quadruple-zeta one, in the DFT code, 2 runs (1 to 5 atoms): 10 to 17 s each on 4 vCPUs (AMD EPYC).", "search for the saddle point, with the learned potential OrbMol-v2 (6 atoms): 61 s on 4 vCPUs (AMD EPYC).", "PBE0-D3(BJ) saddle search and vibrations, in the DFT code (6 atoms): 263 s on 4 vCPUs (AMD EPYC)."]}